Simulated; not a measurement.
{"formula": "CaAl2Ge2", "space_group": "P-3m1", "property": "barrier to an atom's migration", "of": {"atom": "Al", "mechanism": "interstitial", "path": "the easiest that leads in all three directions"}, "method": {"name": "r²SCAN in a supercell, on paths from nudged elastic bands in the learned potential PET-MAD", "program": "The DFT code, with UPET 0.3.1 and ASE 3.30 for the paths", "known_error": ""}, "notes": ["The barrier is the least energy, above the lowest form of one isolated interstitial, at which the hops that were found join into one network in three directions. The energy to make the interstitial, its binding to other defects, and zero-point motion are left out.", "The potential's own figures, the hops' lengths, the neighbours at the saddle and the size corrections come from structures that the learned potential PET-MAD relaxed and DFT didn't. The potential was trained on r²SCAN.", "Each energy has its own size correction, for the strain between the defect and its periodic copies, which the potential finds in a cell of 315 atoms.", "The search follows a limited number of forms and hops, and can miss a lower path.", "Fixed settings of the search for hops, unless a run says otherwise: BFGS relaxes the defect's forms to 0.015 eV/Å or for 150 steps, whichever comes first. Each hop is first relaxed halfway along, in up to 5 of the roomiest ways past the atoms in between. Only hops that may bear on a barrier, and a few more, get a band, by one of those ways. Another way gets one only if its middle lies below that band's top, so a lower way can be missed. A band starts with 5 to 9 images between its ends, and has springs of 1 eV/Å² and the improved tangent. FIRE moves it to 0.3 eV/Å or for 25 steps, and then, with its top image climbing and looser limits for the others, to 0.04 eV/Å or for 80 steps. A band that passes a resting place is split there. A top image that hasn't settled is then moved on its own, by BFGS. A hop is given up if its ends relax to other places, if over 0.12 eV/Å is left on its top image, or if an atom jumps over 2.2 Å between images. In a larger cell BFGS relaxes each form and saddle to 0.01 eV/Å or for 110 steps, with a saddle kept from moving along its unstable mode, or along its band if none is found. It counts as lost there if its fastest atom's distance to one of its 4 nearest neighbours changes by over 0.3 Å. Any band still running 120 minutes into the search is stopped, and so is any relaxation at 180 minutes.", "Fixed settings of the denser bands in PET-MAD: up to 12 hops that still have no saddle, and may decide the easiest path or the barrier that was asked for, get such bands from two starts, and keep the lower. Those have 7 to 35 images between their ends, whatever number the run has set, and springs of 5 eV/Å². FIRE moves them whole for up to 250 steps, and only then do their top images climb, by BFGS. They are given up 220 minutes into the search, and in this potential the search's other two limits on time are 180 minutes longer than usual.", "Fixed settings of DFT's correction of a hop: it takes up to 10 quasi-Newton steps, which start from the potential's force constants and move no atom over 0.2 Å. They end once the next is predicted to change the energy by under 0.02 eV, or 0.06 after the last that is allowed, and that change is added. A saddle whose first forces reach 0.15 eV/Å (rms) is also tested by a step off it, if any step is left."], "caution": "Some of these results are doubtful; see the notes after them.", "values": {"barrier_in_all_three_directions_eV": 2.57, "hops_calculated_in_DFT": [{"between": "form B and form B", "length_Å": 2.77, "saddle_above_the_lowest_form_eV": 2.57}], "neighbours_of_the_moving_atom": {"at_the_limiting_saddle": "2 Ge at 2.41 Å and 2 Ca at 2.73 Å", "nearest_other_atom_there": "Al at 2.92 Å", "nearest_Ge_there_had_they_not_moved": "2.22 Å"}, "size_correction_in_the_barrier_eV": -0.09, "by_the_learned_potential_alone": {"barrier_in_all_three_directions_eV": 2.24, "energies_along_the_limiting_hop_without_size_correction_eV": [1.08, 1.37, 1.93, 2.33, 2.01, 1.41, 1.1], "limiting_hop_bows_by_Å": 0.0}}, "structure": {"cell": {"a": 4.17, "c": 7.148}, "sites": [["Ca", "1a", 0, 0, 0], ["Al", "2d", "1/3", "2/3", 0.3722], ["Ge", "2d", "1/3", "2/3", 0.7386]], "relaxed_in": "r²SCAN", "starting_structure": "a measured one from the Crystallography Open Database"}, "ground_state": {"method": "r²SCAN", "program": "dft", "energy_above_hull_meV_per_atom": 0, "magnetic_order": "none"}, "notes_on_the_results": {"notes": ["The supercell has 45 atoms and repeats every 10.2 Å, with the crystal's lattice held. The interstitial is neutral, since the crystal comes out as a metal. If the real one has a gap, its interstitial may be charged, and have another barrier.", "As the potential relaxes it, without DFT, the interstitial can rest in several forms. Form A is at (0.00, 0.00, 0.50), with 6 Al at 2.71 Å and 6 Ge at 2.93 Å. Form B, which is 0.91 eV higher, is at (0.33, 0.67, 0.10), with 1 Al at 2.47 Å and 4 Ge at 2.53 to 2.60 Å.", "For the saddle, DFT's energy is that of a structure which the potential relaxed and DFT didn't, since DFT's forces on it were already small. The path also needs 1 other kind of hop, with a lower saddle, which this calculation left to the potential.", "On the potential's interstitial and saddle, r²SCAN found forces of 0.08 eV/Å (rms). Relaxing the interstitial in r²SCAN moved atoms by up to 0.02 Å. That took 1 step for the interstitial.", "Of 6 candidate hops, the potential has a finished band for 4. The search dropped 2 of the 6 beforehand, for lying over about 5 eV halfway or for sliding to another resting place. With no correction for the cell's size, it has the limiting hop's top at 2.33 eV. The lowest hops that this calculation left to the potential are one from form A to form A, in which 2 atoms move together, by 2.57 and 2.57 Å, with its top at 0.98 eV; one from form A to form B, in which 2 atoms move together, by 2.57 and 1.97 Å, at 1.48 eV.", "The easiest path, which crosses the crystal in the ab plane, takes 0.72 eV without a size correction, by a calculation that rests partly on structures which only the potential relaxed.", "In the supercell the potential has 0.98 eV for the saddle that limits its own easiest path, and on the same structures, with no atom moved, a second potential, PET-OMat, has 0.80 eV.", "The remaining notes are on the crystal's structure and ground state.", "The ground state's bands, in r²SCAN, touch or overlap only slightly, and that functional can close a real gap."]}, "run_times": {"this_property": ["The learned potential PET-MAD, relaxations and nudged elastic bands for an interstitial's hops, then single points of the smaller cell in PET-OMat (46 atoms, at least 4 paths, minima and saddles relaxed again with 316 atoms): 6.7 min on 16 vCPUs (AMD EPYC).", "The learned potential PET-MAD, finite-difference Hessian to precondition DFT's steps, 2 runs (46 atoms): 37 to 39 s each on 4 vCPUs (AMD EPYC).", "r²SCAN single point (46 atoms, 4×4×4 k-mesh): 26 s on 16 vCPUs (AMD EPYC).", "r²SCAN single point, 2 runs (46 atoms, 4×4×4 k-mesh): 23 to 30 s each on 16 vCPUs (AMD EPYC).", "Together these used 2.2 vCPU-hours."]}}